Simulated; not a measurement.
{"formula": "MnCoAs2", "space_group": "Pnnm", "property": "relaxed structure and formation energy", "method": {"name": "r²SCAN", "program": "dft", "known_error": "On magnetic metals in our tests, it missed measured formation enthalpies by 0.08 eV per atom and volumes by 2% on average. Its competing phases and elements may have used any of our builds. Put on one zero, their energies agreed within 0.13 meV per atom in nine of ten, but about one magnetic run in fifty ended in another state."}, "notes": ["A learned potential took the relaxation's first steps, and DFT finished it. No distortion of lower symmetry was looked for, except any that an order of spins or orbitals brings, so the crystal may be unstable against one.", "The hull is built from a list of measured and predicted phases of these elements, in the same method. Most of those were relaxed by a learned potential and then loosely by DFT, which in a few left the potential's cell as it was.", "In our tests the cohesive energies of 22 transition metals missed by 0.4 eV per atom on average, and a compound carries its elements' errors in proportion.", "The states at the Fermi level are averaged over about 0.1 eV.", "The crystal's relaxation began in space group Pmn2_1 with 8 atoms in the primitive cell, and ended within 0.03 Å of the higher symmetry of space group Pnnm.", "r²SCAN puts the magnetic metals Cr, Fe and Co too low in energy beside many of their compounds, so one that has been made can seem unstable, most of all where that element is among its competing phases. In our tests, the formation energies of CoSb, Co₂P, Zr₂Co, HfCo₂, FeGe, FeSi and Cr₃Si lay about 0.1 to 0.2 eV per atom above measured ones, but those of Pt's alloys with Cr or Fe (CrPt₃, FePt, FePt₃ and Fe₃Pt) lay about as far below.", "r²SCAN can give a metal moments that are too large, or that the real one lacks, and can choose the wrong order."], "values": {"formation_energy_eV_per_atom": -0.28, "energy_above_hull_meV_per_atom": 60, "cohesive_energy_eV_per_atom": 3.7, "band_gap_eV": 0.0, "states_at_fermi_level_per_eV_per_atom": 0.35, "unenhanced_sommerfeld_coefficient_mJ_per_K2_per_mol_of_atoms": 0.82, "density_g_per_cm3": 7.05, "volume_Å3_per_atom": 15.53, "magnetic_order": "ferromagnetic", "kind_of_order_is_decided_in_this_method": true, "net_moment_μB_per_formula_unit": 4.29, "dimensions_of_bonding": 3, "is_polar": false, "nearest_neighbours_Å": {"Co–As": 2.46, "Mn–As": 2.48}, "neighbours": {"Mn": "6 As (2 at 2.48 and 4 at 2.54 Å) and 2 Co at 2.62 Å [MnAs₆ octahedron, angles 85 to 95°]", "Co": "6 As (4 at 2.46 and 2 at 2.57 Å) and 2 Mn at 2.62 Å [CoAs₆ octahedron, angles 81 to 99°]", "As": "3 Co (2 at 2.46 and 1 at 2.57 Å) and 3 Mn (1 at 2.48 and 2 at 2.54 Å)"}, "shortest_distances_of_other_pairs_Å": {"Mn–Mn": 3.72, "Co–Co": 3.72}, "lowest_mixture_of_other_formulas": [{"formula": "CoAs2", "space_group": "P2_1/c", "share_of_atoms": 0.375, "formation_energy_eV_per_atom": -0.277, "structure_is_from": "the Materials Project"}, {"formula": "MnCoAs", "space_group": "P4/nmm", "share_of_atoms": 0.375, "formation_energy_eV_per_atom": -0.332, "structure_is_by_analogy": true}, {"formula": "MnAs", "space_group": "P6_3/mmc", "share_of_atoms": 0.25, "formation_energy_eV_per_atom": -0.446, "structure_is_from": "the Materials Project"}], "energy_above_that_mixture_meV_per_atom": 60}, "structure": {"cell": {"a": 5.23, "b": 6.378, "c": 3.723}, "sites": [["Mn", "2a", 0, 0, 0], ["Co", "2d", 0, 0.5, 0.5], ["As", "4g", 0.2348, 0.3387, 0]], "relaxed_in": "r²SCAN", "before_relaxation": {"source": "a calculated one from the Open Quantum Materials Database", "space_group": "Pmn2_1", "cell": {"a": 3.44, "b": 5.362, "c": 5.943}, "sites": [["Mn", "2a", 0, 0.2443, 0], ["Co", "2a", 0, 0.7477, 0.1062], ["As", "2a", 0, 0.0562, 0.3862], ["As", "2a", 0, 0.5466, 0.7179]]}}, "notes_on_the_results": {"notes": ["Through its 6 As, Mn shares faces with 2 Co, edges with 2 Mn and 4 Co, and corners with 8 Mn (Mn–As–Mn 128°) and 4 Co. Through its 6 As, Co shares faces with 2 Mn, edges with 4 Mn and 2 Co, and corners with 4 Mn and 8 Co (Co–As–Co 129°).", "The formation energy is relative to antiferromagnetic δ-Mn (lower in r²SCAN than its usual form), ferromagnetic fcc Co (lower in r²SCAN than its usual form) and black As (not its usual form).", "Another structure of this formula, one built by analogy with a form of MnCoP₂, in space group Pmc2_1, lies 24 meV per atom above the crystal."]}, "run_times": {"relaxation_and_ground_state": ["The learned potential PET-OMat, first guess at the structure, which DFT may not use (8 atoms): 15 s on 4 vCPUs (AMD EPYC).", "r²SCAN single point, 10 runs (8 atoms, spin-polarised): from 18 s (90 k-points) to 29 s (400 k-points, light settings) on 4 vCPUs (AMD EPYC), summing to 3.7 min.", "r²SCAN single point, 17 runs (spin-polarised): from 12 s (16 atoms, 180 k-points, light settings) to 25 s (16 atoms, 192 k-points, light settings) on 16 vCPUs (AMD EPYC), summing to 4.6 min.", "r²SCAN relaxation, 11 runs (spin-polarised): from 20 s (8 atoms, 280 k-points, 7 steps) to 76 s (16 atoms, 175 k-points, 10 steps) on 16 vCPUs (AMD EPYC), summing to 8.1 min.", "r²SCAN single point (8 atoms, 400 k-points, spin-polarised, light settings): 3.2 min on 4 vCPUs (AMD EPYC).", "r²SCAN single point with band energies (8 atoms, 700 k-points, bands at 310 k-points, spin-polarised): 27 s on 16 vCPUs (AMD EPYC).", "Together these used 4.0 vCPU-hours."]}}